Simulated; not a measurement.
{"formula": "Sc2Nb4Sn3C3", "space_group": "C2/c", "property": "electric field gradients and quadrupole couplings", "method": {"name": "r²SCAN", "program": "dft", "known_error": "In our tests on 74 crystals, 83 quadrupole couplings of various elements lay typically 10% from the measured ones, and within 25% four times in five, though small ones can be far off."}, "notes": ["The gradients are for atoms at rest. Vzz is the tensor's principal value of largest size. A coupling is the size of eQVzz/h, for the isotope's tabulated quadrupole moment Q (Stone, IAEA, INDC(NDS)-0833, 2021). A site's number counts its element's sites in the structure's order.", "Spin–orbit coupling is left out, which can move the gradients at and beside Sn. In our tests it moved some heavy elements' by next to nothing, and Bi's in Bi₂Se₃ by over half."], "caution": "Some of these results are doubtful; see the notes after them.", "structure": {"cell": {"a": 9.761, "b": 5.639, "c": 14.609, "beta": 103}, "sites": [["Sc", "8f", 0.0495, 0.0802, 0.9095], ["Nb", "8f", 0.1099, 0.4089, 0.0807], ["Nb", "8f", 0.2269, 0.4197, 0.4192], ["Sn", "4e", 0, 0.5671, 0.25], ["Sn", "8f", 0.1754, 0.0909, 0.2517], ["C", "4c", 0.25, 0.25, 0], ["C", "8f", 0.0859, 0.2568, 0.5001]], "relaxed_in": "r²SCAN", "starting_structure": "a calculated one from the Open Quantum Materials Database"}, "values": {"sites": {"Sc": {"Vzz_1e21_V_per_m2": -0.92, "asymmetry": 0.97, "isotope": "45Sc", "quadrupole_coupling_size_MHz": 4.88, "highest_NQR_line_MHz": 0.939}, "Nb1": {"Vzz_1e21_V_per_m2": 3.58, "asymmetry": 0.75, "Vzz_axis": "at 48° to its shortest bond (to C)", "isotope": "93Nb", "quadrupole_coupling_size_MHz": 27.7, "highest_NQR_line_MHz": 4.4}, "Nb2": {"Vzz_1e21_V_per_m2": 3.51, "asymmetry": 0.85, "Vzz_axis": "at 59° to its shortest bond (to C)", "isotope": "93Nb", "quadrupole_coupling_size_MHz": 27.2, "highest_NQR_line_MHz": 4.25}, "Sn1": {"Vzz_1e21_V_per_m2": -28.5, "asymmetry": 0.05}, "Sn2": {"Vzz_1e21_V_per_m2": -28.0, "asymmetry": 0.06}, "C1": {"Vzz_1e21_V_per_m2": 0.65, "asymmetry": 0.3}, "C2": {"Vzz_1e21_V_per_m2": -0.52, "asymmetry": 0.79}}}, "ground_state": {"method": "r²SCAN", "program": "dft", "energy_above_hull_meV_per_atom": 4, "magnetic_order": "none"}, "notes_on_the_results": {"notes": ["By Löwdin's projections, Nb1's d orbitals hold 4.17 electrons, and dxy + dx²−y² − (dxz + dyz)/2 − dz² is +0.02, with z along the axis of Vzz; Nb2's d orbitals hold 4.17 electrons, and dxy + dx²−y² − (dxz + dyz)/2 − dz² is +0.01, with z along the axis of Vzz. These counts move charge from anions to cations, so they compare only between sites with like neighbours, and to about 0.03 electron. A positive imbalance makes Vzz more positive, but uneven p orbitals, which aren't counted, often outweigh it.", "At Sc, Sn1, Sn2, C1 and C2, a coarser mesh of k-points may change the gradient by up to a quarter, or by 0.04 × 10²¹ V/m² where it is small.", "Where the asymmetry is near 1, Vzz's sign and axis say little."]}, "run_times": {"this_property": ["r²SCAN single point with electric field gradients, 2 runs (24 atoms): 28 s (243 k-points) and 71 s (540 k-points) on 16 vCPUs (Intel Xeon).", "r²SCAN single point (24 atoms, 243 k-points): 29 s on 16 vCPUs (AMD EPYC).", "Together these used 34 vCPU-minutes."]}}